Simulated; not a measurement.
{"formula": "Zr2Si", "space_group": "Pnma", "property": "plasma frequency and Fermi velocity", "method": {"name": "r²SCAN", "program": "The DFT code and BoltzTraP2 26.3.1", "known_error": "In our tests on 28 metals, its plasma frequencies missed the measured ones by 13% in the median and were mostly too high, most of all in the magnets Fe and FeSn, at 1.7 and 2.6 times the measured."}, "notes": ["BoltzTraP2 interpolated the bands from 252 irreducible k-points. The sums over the Fermi surface are at 300 K, without spin–orbit coupling. The plasma frequency is Drude's, unscreened. All electrons are taken to have one mean free path λ, which isn't calculated. Correlations that make electrons heavier are left out.", "These are the figures of the magnetic order that is given, and can change much with that order."], "caution": "The crystal's structure or ground state is in some doubt; see the notes after the results.", "values": {"plasma_frequency_eV": 2.44, "rms_fermi_velocity_1e5_m_per_s": 2.52, "resistivity_times_mean_free_path_1e-16_ohm_m2": 22.2, "lowest_plasma_frequency_eV": 2.29, "highest_plasma_frequency_eV": 2.69, "resistivity_times_mean_free_path_along_best_axis_1e-16_ohm_m2": 17.9, "resistivity_times_mean_free_path_along_worst_axis_1e-16_ohm_m2": 25.2}, "structure": {"cell": {"a": 7.122, "b": 3.869, "c": 8.649}, "sites": [["Zr", "4c", 0.0429, 0.25, 0.1664], ["Zr", "4c", 0.1355, 0.25, 0.5646], ["Si", "4c", 0.2428, 0.25, 0.8669]], "relaxed_in": "r²SCAN", "starting_structure": "a calculated one from the Open Quantum Materials Database"}, "ground_state": {"method": "r²SCAN", "program": "dft", "energy_above_hull_meV_per_atom": 122, "magnetic_order": "antiferromagnetic", "kind_of_order_is_decided_in_this_method": false}, "notes_on_the_results": {"notes": ["The plasma frequency is 2.69 eV along b, 2.30 along c and 2.29 along a, with a root mean square of 2.44. On their own k-mesh, these sums have 0.71 states per eV and atom at the Fermi level.", "The resistivity times λ is 17.9 × 10⁻¹⁶ Ω m² along b, 25.2 along a and 25.2 along c, with a harmonic mean of 22.2.", "The remaining notes are on the crystal's structure and ground state.", "The crystal's relaxation moved far from the starting structure.", "The crystal lies 122 meV per atom above another structure of this formula, a measured one (COD 2310931) in space group I4/mcm.", "The magnetic order is undecided, since the lowest states are too close to rank with confidence. DFT often gives a metal weak moments that the real one lacks, so this one's may not be real."]}, "run_times": {"this_property": ["r²SCAN single point with band energies, 3 runs (12 atoms, 360 k-points, spin-polarised): from 41 s (bands at 95 k-points) to 68 s (bands at 320 k-points) on 16 vCPUs (Intel Xeon), summing to 2.6 min.", "BoltzTraP2, band interpolation and Boltzmann transport, 2 runs (12 atoms, 20 bands): 6 s (95 irreducible k-points) and 6 s (252 irreducible k-points) on 4 vCPUs (AMD EPYC).", "Together these used 42 vCPU-minutes."]}}